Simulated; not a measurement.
{"material": "amorphous Fe₆₉Ta₁₆C₁₀B₅", "nominal_atomic_percent": {"B": 5.0, "C": 10.0, "Fe": 69.0, "Ta": 16.0}, "how_its_cells_were_made": "The learned potential PET-OMat-S 1.0 cooled 4 melts of about 100 atoms (starting temperature 3700 to 4100 K) at 100 to 110 K/ps, with its pressure corrected to DFT's, to 45% of their starting temperature, and then to 300 K in a few ps. VASP, in r²SCAN at one k-point, with collinear spin from a ferromagnetic start, then relaxed each glass's atoms and volume at 0 K. So fast a quench leaves more disorder than a real glass has, and the composition may really crystallise or unmix.", "cell": "Number 2 of 4. One cell's values scatter about the glass's.", "atoms_in_the_cell": {"B": 5, "C": 10, "Fe": 71, "Ta": 17}, "structure": {"method": "A learned potential's quench, relaxed in r²SCAN by VASP.", "cubic_cell_side_angstrom": 10.736, "positions_angstrom": {"B": [[9.16, 5.27, 4.81], [6.22, 5.3, 7.81], [2.99, 9.96, 7.25], [6.58, 10.03, 10.11], [3.07, 6.1, 6.54]], "C": [[1.46, 8.03, 1.47], [7.61, 10.39, 6.76], [0.6, 2.95, 2.53], [1.14, 4.45, 8.37], [1.53, 1.66, 8.12], [6.01, 2.38, 0.03], [8.46, 5.24, 9.81], [0.01, 9.16, 9.15], [9.51, 3.02, 7.14], [6.1, 4.6, 4.84]], "Fe": [[3.47, 8.0, 7.08], [3.13, 0.62, 8.81], [1.35, 7.06, 6.11], [10.05, 8.36, 1.79], [6.18, 3.8, 1.35], [5.02, 1.76, 7.43], [7.04, 9.3, 8.31], [5.85, 7.42, 7.31], [10.58, 7.48, 7.93], [3.68, 2.6, 2.77], [10.24, 4.97, 6.88], [9.38, 9.2, 3.92], [4.21, 6.46, 8.91], [8.23, 2.52, 2.2], [5.51, 1.44, 1.79], [8.11, 4.18, 7.96], [2.65, 5.39, 4.45], [10.71, 2.94, 8.73], [1.45, 3.3, 4.24], [10.66, 3.28, 0.73], [4.9, 5.5, 6.13], [1.95, 4.41, 6.48], [2.28, 1.09, 4.22], [5.47, 0.92, 9.74], [6.78, 6.13, 1.68], [2.04, 4.31, 1.98], [5.53, 9.45, 3.85], [2.22, 6.48, 10.7], [6.83, 1.12, 5.73], [3.46, 0.26, 0.38], [9.27, 0.19, 5.53], [6.24, 3.5, 6.53], [2.87, 1.18, 6.52], [4.37, 5.5, 0.56], [0.13, 7.54, 10.35], [6.57, 5.43, 9.93], [7.53, 5.7, 5.97], [10.24, 1.68, 3.61], [3.6, 8.32, 0.35], [5.02, 7.62, 2.2], [8.71, 4.79, 1.17], [5.51, 3.5, 9.01], [5.56, 9.87, 1.22], [3.96, 3.15, 5.39], [8.66, 6.92, 0.33], [0.38, 5.52, 4.48], [4.69, 0.92, 4.43], [10.38, 5.23, 9.65], [6.38, 6.79, 4.13], [7.55, 4.66, 3.46], [4.68, 9.39, 9.02], [9.51, 0.01, 1.91], [7.45, 0.7, 0.56], [9.83, 1.21, 10.58], [7.48, 8.54, 2.16], [0.6, 10.35, 3.63], [1.55, 1.77, 10.2], [9.3, 9.44, 7.51], [1.85, 6.16, 8.31], [9.96, 4.14, 3.1], [0.19, 0.25, 8.56], [8.95, 6.67, 3.18], [2.97, 3.11, 8.27], [3.02, 9.79, 5.14], [0.23, 5.98, 1.59], [2.79, 6.68, 2.3], [1.9, 4.23, 10.24], [1.65, 1.47, 1.86], [3.87, 2.84, 0.23], [6.14, 2.75, 3.9], [9.66, 7.24, 5.68]], "Ta": [[0.39, 1.94, 6.26], [0.93, 9.97, 0.55], [0.81, 9.56, 6.23], [5.22, 10.04, 6.55], [8.23, 6.83, 8.27], [2.13, 8.76, 9.0], [6.16, 7.79, 10.44], [8.88, 9.42, 10.22], [3.98, 7.54, 4.66], [3.15, 9.66, 2.58], [0.98, 7.87, 3.69], [8.45, 1.3, 7.94], [8.56, 3.0, 5.22], [8.05, 3.06, 10.22], [4.74, 5.0, 3.18], [7.39, 0.37, 3.36], [7.48, 8.63, 5.52]]}}, "density": {"method": "The volume that VASP's r²SCAN gave after the learned potential's quench.", "known_error": "Against 31 measured amorphous metals it was 3% high on average, and its root-mean-square error in a change was 9%.", "g_per_cm3": 9.68}}